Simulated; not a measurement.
{"material": "amorphous Si₆₆Al₃₄ oxynitride with 65% N", "nominal_atomic_percent": {"Al": 14.28, "N": 37.7, "O": 20.3, "Si": 27.72}, "how_its_cells_were_made": "The learned potential PET-MAD-S 1.6 cooled 6 melts of about 100 atoms (starting temperature 3800 to 4300 K) at 83 to 95 K/ps, with its pressure corrected to DFT's, to 45% of their starting temperature, and then to 300 K in a few ps. VASP, in r²SCAN+rVV10 without spin, then relaxed each glass's atoms and volume at 0 K. Springs kept the hot anions from pairing. So fast a quench leaves more disorder than a real glass has, and the composition may really crystallise or unmix.", "cell": "Number 3 of 6. One cell's values scatter about the glass's.", "atoms_in_the_cell": {"Al": 15, "N": 37, "O": 21, "Si": 27}, "structure": {"method": "A learned potential's quench, last relaxed in r²SCAN+rVV10 by our DFT code.", "cubic_cell_side_angstrom": 10.4, "positions_angstrom": {"Al": [[2.89, 4.93, 1.08], [10.27, 6.05, 2.56], [4.14, 3.62, 5.93], [0.96, 6.52, 10.28], [7.38, 8.92, 9.71], [1.28, 3.79, 8.78], [2.7, 9.44, 9.78], [8.32, 7.25, 7.63], [8.07, 3.81, 1.55], [2.65, 1.49, 0.6], [0.01, 9.76, 9.87], [2.41, 0.04, 6.31], [2.93, 7.51, 5.84], [4.01, 2.64, 8.48], [1.19, 8.48, 7.7]], "N": [[0.91, 4.21, 6.82], [4.95, 5.28, 5.68], [6.4, 8.91, 4.75], [1.62, 6.06, 1.77], [8.84, 1.39, 6.96], [9.16, 9.26, 5.47], [10.22, 9.69, 2.6], [7.96, 7.1, 9.37], [4.91, 4.59, 2.89], [7.21, 5.44, 1.28], [9.56, 7.05, 1.2], [2.9, 3.1, 1.83], [0.4, 7.1, 3.95], [7.74, 2.97, 3.19], [1.42, 0.07, 0.44], [4.99, 9.61, 2.46], [7.78, 8.67, 2.77], [2.48, 0.82, 2.89], [4.85, 6.21, 8.52], [2.8, 3.21, 4.76], [10.32, 10.1, 8.05], [1.53, 8.8, 5.85], [1.34, 1.57, 6.59], [4.59, 7.91, 6.46], [2.21, 6.6, 7.35], [3.14, 6.69, 4.17], [0.48, 2.74, 4.05], [5.1, 1.8, 3.46], [3.89, 10.18, 5.12], [5.75, 2.17, 8.68], [5.8, 8.25, 0.16], [10.34, 2.56, 9.02], [10.04, 7.15, 6.78], [7.89, 2.65, 0.12], [2.38, 5.1, 9.73], [6.57, 2.5, 5.87], [6.58, 0.21, 0.06]], "O": [[2.62, 2.4, 9.46], [7.05, 6.59, 6.69], [0.89, 8.19, 9.51], [9.18, 4.68, 0.04], [3.27, 7.83, 10.03], [3.55, 4.13, 7.62], [0.21, 5.59, 8.82], [5.61, 6.87, 3.11], [5.88, 10.36, 6.94], [9.51, 4.49, 2.68], [5.33, 2.66, 0.86], [4.17, 1.97, 6.79], [7.68, 0.7, 4.26], [2.3, 8.63, 2.42], [7.9, 9.11, 7.88], [8.16, 3.79, 7.94], [8.9, 9.4, 0.25], [8.93, 3.75, 5.42], [4.5, 5.94, 0.79], [2.6, 9.72, 8.03], [3.91, 0.15, 0.19]], "Si": [[9.27, 3.35, 3.87], [5.75, 1.55, 7.09], [0.64, 5.82, 7.24], [7.95, 9.52, 4.3], [2.08, 2.51, 3.36], [8.38, 6.18, 0.24], [1.37, 9.98, 2.17], [4.73, 7.14, 9.95], [8.91, 10.06, 7.01], [4.65, 2.98, 2.31], [6.11, 8.5, 3.14], [5.73, 5.7, 1.87], [5.2, 9.33, 5.85], [8.88, 3.38, 9.38], [9.17, 8.71, 1.77], [6.45, 1.85, 10.21], [5.3, 9.8, 0.75], [6.73, 2.0, 4.14], [4.09, 0.31, 3.52], [8.12, 2.91, 6.56], [1.95, 7.19, 3.09], [0.05, 8.08, 5.31], [1.3, 3.03, 5.66], [0.05, 1.43, 7.71], [3.25, 5.62, 8.34], [5.48, 6.5, 6.86], [4.53, 5.77, 4.14]]}}, "density": {"method": "The volume that VASP's r²SCAN+rVV10 gave after the learned potential's quench.", "known_error": "It was 4% from the measured density (root mean square) in 45 oxide glasses and dense films.", "g_per_cm3": 2.98}, "thermal_conductivity": {"method": "Calculated by the harmonic theory of Allen and Feldman, in r²SCAN+rVV10 without spin, by our plane-wave PAW DFT code. That relaxed the cell's atoms again at its volume, to 0.003 eV/Å, and found its force constants by perturbation theory, at 500 eV and Γ. They were interpolated to 4×4×4 wavevectors, with the long-ranged forces of the Born charges. A mode's diffusivity sums its couplings to the others by the heat flux, and we gave that sum's delta function a Gaussian's standard deviation of 1.7 meV, which is four spacings of the lower half of the modes. The modes have Bose–Einstein statistics, and the structure is frozen at every temperature. Anharmonicity, the long free paths of sound waves, any electrons' heat and a film's interfaces are left out.", "known_error": "It usually reads low, and it failed its check on films. For about 55 bulk oxide glasses at room temperature, it gave a median 0.8 of the measured value, and 0.65 to 1.1 for eight in ten. About a quarter of those were measured as diffusivities, which we multiplied by our own heat capacities. For 19 oxide and nitride films the median was 0.8 too, but that range was 0.5 to 1.6, and it predicted the changes between one laboratory's films no better than assuming none. In–Zn and In–Ga–Zn oxides read 0.45 to 0.75, and no oxide of Hf or Zr could be checked. Other temperatures are nearly unchecked, and the cold values can be much lower still, as Si₃N₄'s was at 100 K.", "cautions": ["Some of these results are doubtful; see the notes after them."], "at_300_k_w_per_m_k": 1.36, "along_x_y_and_z_at_300_k_w_per_m_k": [1.29, 1.29, 1.51], "by_temperature_w_per_m_k": {"100 K": 0.504, "150 K": 0.814, "200 K": 1.05, "250 K": 1.23, "300 K": 1.36, "400 K": 1.54, "500 K": 1.64, "600 K": 1.71}, "notes_on_the_results": {"cautions": ["In this cell, halving or doubling the Gaussian changes the value at 100 K by 14%."]}}, "dielectric_response": {"method": "Perturbation theory in r²SCAN+rVV10 by our DFT code, on a shifted 2×2×2 mesh, with the ions' part from the harmonic modes at Γ. One soft mode can dominate that part in a cell.", "known_error": "These weren't themselves checked against measurements. In 356 oxide cells both constants were a median 2% above those of a method in VASP, whose static constant erred by about 25% against measured oxides. That one was 1.6 to 1.8 times too high for five of nine films with much La or Zr, and only 0.4 to 0.6 of the four highest measured constants, those of Nb₂O₅, SrTa₂O₆, LaLuO₃ and a bismuth borate.", "electronic_dielectric_constant": 3.53, "static_dielectric_constant": 8.28, "mean_born_charges_e": {"Al": 2.84, "N": -2.34, "O": -2.03, "Si": 3.2}}, "run_times": ["r²SCAN+rVV10 relaxation, perturbation theory with a field and Allen–Feldman sums in our DFT code (100 atoms): 347 s on 16 vCPUs (AMD EPYC)."]}